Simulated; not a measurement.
{"formula": "Ba3CaLa2Cu6O13", "space_group": "Cm", "property": "altermagnetism and spin splitting", "method": {"name": "r²SCAN+U (U = 3 eV on Cu)", "program": "dft", "known_error": "Its classing of a given order agreed with a second analysis for all 137 antiferromagnets in our tests, and r²SCAN overstated the largest splitting by 40% in the one metal that we set against photoemission (Yang et al., arXiv:2405.12575)."}, "notes": ["These values belong to the calculated collinear order, which may well not be the real one, and another order would have others.", "The remaining notes are on the crystal's structure and ground state.", "In our tests on ten oxides and oxychlorides of divalent Cu, the gap in r²SCAN with a U missed measured ones by 0.4 eV on average, and was from 1.0 too narrow to 0.4 too wide.", "r²SCAN+U can choose the wrong magnetic order, or give one to a crystal that really has none."], "caution": "The crystal's structure or ground state is in some doubt; see the notes after the results.", "values": {"is_altermagnet": true, "largest_spin_moment_within_a_sphere_μB": 0.6, "wave_type": "d", "mean_splitting_in_the_top_1_eV_of_filled_states_eV": 0.024, "mean_splitting_in_the_bottom_1_eV_of_empty_states_eV": 0.026, "largest_splitting_in_those_filled_states_eV": 0.124, "is_clearly_below_other_sorts_of_order": false, "best_other_order_less_best_altermagnet_meV_per_magnetic_atom": 0.4}, "structure": {"cell": {"a": 7.774, "b": 7.891, "c": 12.284, "beta": 107.67}, "sites": [["Ba", "2a", 0, 0, 0], ["Ba", "2a", 0.1951, 0, 0.3779], ["Ba", "2a", 0.5107, 0, 0.0115], ["Ca", "2a", 0.6905, 0, 0.3934], ["La", "2a", 0.3513, 0, 0.6899], ["La", "2a", 0.8506, 0, 0.6877], ["Cu", "4b", 0.025, 0.2505, 0.5326], ["Cu", "4b", 0.175, 0.2496, 0.8432], ["Cu", "4b", 0.3511, 0.2748, 0.2004], ["O", "2a", 0.0284, 0, 0.5476], ["O", "2a", 0.1657, 0, 0.8245], ["O", "2a", 0.5396, 0, 0.5585], ["O", "2a", 0.6666, 0, 0.8269], ["O", "2a", 0.7919, 0, 0.2288], ["O", "4b", 0.27, 0.241, 0.0456], ["O", "4b", 0.2865, 0.2505, 0.5546], ["O", "4b", 0.4159, 0.2506, 0.8244], ["O", "4b", 0.4692, 0.2074, 0.3452]], "relaxed_in": "r²SCAN+U (U = 3 eV on Cu)", "starting_structure": "a calculated one from the Alexandria database"}, "ground_state": {"method": "r²SCAN+U", "program": "dft", "energy_above_hull_meV_per_atom": 30, "magnetic_order": "antiferromagnetic"}, "notes_on_the_results": {"notes": ["In the calculated order, spins are opposed in all of the Cu3–Cu3 pairs at 3.55 Å and in all of the Cu1–Cu2 pairs at 3.64 Å. An element's sites are numbered as they come in the structure. The real crystal's pattern can be another.", "It is an altermagnet, of d-wave type. No translation or inversion takes one spin's atoms to the other's, but a mirror does. So the two spins' bands are split, with a sign that changes across two surfaces through Γ. Of the orders that were searched, the best that isn't an altermagnet lies 14 meV per Cu higher. An order that alternates from cell to cell is no altermagnet. For each of the 5 distinct ways to double the cell, the one that is most like this order was also run, with no atom moved from this order's own relaxed structure. The lowest of those, which alternates across the (001) planes, lies within 0.5 meV per Cu of it, which is too close to rank. The energy that is given for the best other order counts the lowest of the doubled cells too.", "The splittings leave out spin–orbit coupling, and are between each band and the same band of the other spin at its k-point. A mean splitting is over a mesh of 251 k-points that is skewed to keep off the planes where symmetry allows no splitting. The largest splitting found in the top 1 eV of the filled states is 0.12 eV, between −0.71 and −0.58 eV from the valence top, at a point near k = (0.34, 0.2, −0.64). Bands are paired in order of energy, which understates a splitting where they cross. Here k is in the reciprocal axes of the conventional cell.", "The remaining notes are on the crystal's structure and ground state.", "Another structure of this formula, one from the Materials Project in space group Cm too but with its atoms arranged differently, lies 10 meV per atom below the crystal."]}, "run_times": {"this_property": ["r²SCAN+U single point with band energies (25 atoms, 120 k-points, bands at 125 k-points, spin-polarised): 81 s on 16 vCPUs (AMD EPYC).", "r²SCAN+U single point, 6 runs (spin-polarised): from 26 s (25 atoms, 64 k-points) to 2.5 min (50 atoms, 32 k-points) on 16 vCPUs, summing to 7.8 min.", "Together these used 2.4 vCPU-hours."]}}